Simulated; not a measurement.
{"formula": "LiYbSb", "space_group": "Pnma", "property": "Seebeck coefficient against doping and temperature", "of": {"carriers": "holes"}, "method": {"name": "Boltzmann equation at a constant relaxation time, on HSE06's bands with spin–orbit coupling, as our own script fitted them to its levels and r²SCAN's", "program": "The DFT code and BoltzTraP2 26.3.1", "known_error": "In our tests on five undoped semimetals at 300 K, it had the wrong sign in two, and missed the measured coefficients by 8 to 79 μV/K, while it gave another, Fe₂VAl, a false gap of about 1 eV. In later tests with the DFT code on ScAs and WSi₂, whose bands overlap by over 1 eV, it had the right signs, and missed their small coefficients by up to 7 μV/K. Our only test on a doped crystal whose bands overlap by over 0.1 eV in r²SCAN was Cu₃SbSe₄, which is really a semiconductor, and there it missed measured coefficients by up to 370 μV/K."}, "notes": ["BoltzTraP2 interpolated the bands from 610 k-points that symmetry leaves distinct, and misses further points near the edges by about 3 meV.", "The undoped values hang on the gap, and the coefficient above all on the assumption that electrons and holes have the same relaxation time. At 300 K they hold only for a perfect crystal, since a real one's defects can outnumber so few carriers.", "Each mass is that of one parabolic band with as many holes and the same conductivity or Seebeck coefficient. Those are of the holes alone, and count the undoped crystal's own among them.", "The values without an axis are for grains of all orientations side by side.", "While one sign of carrier conducts, the coefficient depends on how the relaxation time changes with energy, and not on its length. The second set of values has scattering in proportion to the density of states, which in doped crystals missed measurements by more, nearly always falling short, and sometimes had the wrong sign.", "The highest power factor is sought among the dopings of 10¹⁷ to 10²¹ per cm³ that give the coefficient the carriers' own sign, and leave the Fermi level within 0.5 eV of the gap.", "Doping only moves the Fermi level in the static crystal's bands, which is crude at 10²¹ per cm³. Phonon drag and polarons are left out, and whether the crystal can be so doped or so heated isn't calculated.", "The remaining notes are on the crystal's structure and ground state.", "r²SCAN binds trivalent Yb too weakly, by about 0.6 eV for each Yb atom beyond its usual error, and divalent YbCl₂ by 0.4, in our tests against measurement."], "caution": "Some of these results are doubtful; see the notes after them.", "values": {"seebeck_coefficient_microvolt_per_K": null}, "structure": {"cell": {"a": 7.495, "b": 4.609, "c": 8.221}, "sites": [["Li", "4c", 0.1583, 0.25, 0.0741], ["Yb", "4c", 0.009, 0.25, 0.7072], ["Sb", "4c", 0.267, 0.25, 0.4033]], "relaxed_in": "r²SCAN", "starting_structure": "a calculated one from the Materials Project"}, "ground_state": {"method": "r²SCAN", "program": "dft", "energy_above_hull_meV_per_atom": 0, "magnetic_order": "none"}, "notes_on_the_results": {"notes": ["The fit to HSE06's levels misses by more than our check allows. So the figures are only a guide, and aren't counted as this crystal's values.", "The bands are r²SCAN's, corrected by a fit to HSE06's own levels at 62 k-points. Near the edges the fit misses a point that is left out of it by about 62 meV, on average.", "The bands have a gap of 0.38 eV, against an overlap of 0.14 eV in r²SCAN with spin–orbit coupling. HSE06 was made self-consistent on a thin k-mesh, which can widen a narrow gap by about 0.05 eV. HSE06 places f bands only roughly, so these results would be unreliable if the narrow f bands of Yb lay near a band edge, which this calculation doesn't tell.", "Within 0.3 eV of their top, the valence bands have maxima at Γ (one valley), at a point near k = (0.02, 0.08, 0.02) (2 valleys, 0.08 eV lower) and at Γ (one valley, 0.09 eV lower). Here k is in the reciprocal axes of the conventional cell. Near the valence band's top the fit misses one of HSE06's own levels by 146 meV, so a valley there may be only the fit's, and the holes' masses and coefficients may be well off. Valleys with a barrier of under 15 meV between them count as one.", "If the real crystal has a gap, even HSE06 may leave it too narrow or closed, since the structure was relaxed without one, which can move the bonds that set it.", "The undoped crystal's own electrons and holes change the coefficient by 10 μV/K or more up to 10¹⁸ per cm³ at 600 K and up to 10¹⁹ at 900 K, and the second set's often at heavier doping and lower temperature too. Those values hang on the gap, and on giving electrons and holes the same relaxation time.", "A null Seebeck coefficient at one doping is where the Fermi level would lie over 0.5 eV beyond the gap, which wasn't calculated.", "The remaining notes are on the crystal's structure and ground state.", "r²SCAN puts ytterbium's filled 4f states too high, which often closes a gap. In that functional the crystal's electrons nearly fill whole bands, so the real one may well be a semiconductor.", "Spin–orbit coupling takes the ground state's density of states at the Fermi level from 0.26 to 5.15 per eV per atom. So large a change may come from a sharp peak, and is then unreliable."]}, "run_times": {"this_property": ["r²SCAN+SOC single point with band energies, 13 runs (12 atoms, 200 k-points): from 29 s (bands at 28 k-points) to 1.8 min (bands at 82 k-points) on 16 vCPUs, summing to 14 min.", "Gaussian-process model of a hybrid's correction to the bands, 5 runs: 2 to 11 s each on 4 vCPUs, summing to 29 s.", "HSE06+SOC single point with band energies, 5 runs (12 atoms, 18 k-points, light settings): from 17 min (bands at 9 k-points) to 25 min (bands at 12 k-points) on 32 vCPUs (Intel Xeon), summing to 1.7 h.", "BoltzTraP2, band interpolation and Boltzmann transport (12 atoms, 20 bands, 610 irreducible k-points): 15 s on 4 vCPUs (AMD EPYC).", "BoltzTraP2, band interpolation and search for valleys (12 atoms, 20 bands, 610 irreducible k-points): 12 s on 4 vCPUs (AMD EPYC).", "Together these used 59 vCPU-hours."]}}